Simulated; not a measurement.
{"formula": "Nd3SbO7", "space_group": "Cmcm", "property": "effective masses", "method": {"name": "r²SCAN without spin–orbit coupling or phonons, as the bare bands' conductivity masses, averaged over each edge's carriers at 300 K", "program": "Our DFT code and BoltzTraP2 26.3.1", "known_error": "We have no test with 4f electrons in the core, and in our tests against HSE06 with spin–orbit coupling, r²SCAN's mean masses were 8% off for the electrons of 12 semiconductors and 13% off for the holes of nine, which were mostly too light."}, "notes": ["A carrier's mass is the harmonic mean over directions.", "The distance to the next band is the least at one k-point, among the states within 0.1 eV of the edge.", "Real 4f levels, which are left out, can lie within the gap, and then take the place of a band edge.", "Coordinates of k are in the reciprocal axes of the conventional cell.", "The remaining notes are on the crystal's structure and ground state.", "Nd is calculated as trivalent, with its 4f electrons held in the core, so their moment and levels are left out. Its PAW file is pslibrary's, regenerated with an added f projector that was set by agreement with VASP.", "The gap in r²SCAN is usually too narrow, but the 4f levels that are left out, above all Pr's and Tb's, can really lie inside a wide gap, and make the real one narrower still.", "The ground state's values with spin–orbit coupling are our DFT code's without it, plus the changes that VASP finds in r²SCAN, since our DFT code can't add it with our PAW files that hold 4f electrons in the core."], "structure": {"cell": {"a": 7.664, "b": 10.884, "c": 7.712}, "sites": [["Nd", "4a", 0, 0, 0], ["Nd", "8g", 0.2338, 0.2669, 0.25], ["Sb", "4b", 0, 0.5, 0], ["O", "4c", 0, 0.1344, 0.25], ["O", "4c", 0, 0.4391, 0.25], ["O", "4c", 0, 0.8703, 0.25], ["O", "16h", 0.19, 0.3782, 0.5282]], "relaxed_in": "r²SCAN", "starting_structure": "a calculated one from the Materials Project"}, "values": {"electron_mass_mₑ": 0.59, "electron_masses_by_direction_mₑ": {"along a": 0.58, "along c": 0.59, "along b": 0.6}, "electron_density_of_states_mass_mₑ": 0.57, "effective_density_of_conduction_states_at_300_K_per_cm3": 1.1e+19, "conduction_bottom_at": "Γ", "distance_to_the_next_conduction_band_eV": 1.42, "hole_mass_mₑ": 1.7, "hole_masses_by_direction_mₑ": {"along a": 0.82, "along b": 3.4, "along c": 4.3}, "hole_density_of_states_mass_mₑ": 2.2, "effective_density_of_valence_states_at_300_K_per_cm3": 8.3e+19, "valence_top_at": "zone-boundary point k = (0, 1, 0)", "distance_to_the_next_valence_band_eV": 0.06}, "ground_state": {"method": "r²SCAN", "program": "our DFT code", "energy_above_hull_meV_per_atom": 0, "magnetic_order_without_4f_moments": "none"}, "run_times": {"this_property": ["Our DFT code, r²SCAN single point with band energies, 5 runs (22 atoms, 36 k-points): from 9 s (bands at 40 k-points) to 22 s (bands at 210 k-points) on 16 vCPUs (AMD EPYC), summing to 87 s.", "BoltzTraP2, band interpolation and Boltzmann transport (22 atoms, 5 bands, 455 irreducible k-points): 5 s on 4 vCPUs (AMD EPYC).", "Together these used 24 vCPU-minutes."]}}